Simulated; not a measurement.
{"formula": "NbNi4Pt", "space_group": "F-43m", "property": "orbital make-up of the electronic states", "method": {"name": "r²SCAN, with Löwdin's projections of the states", "program": "our DFT code", "known_error": "In our tests on 61 crystals, our DFT code and VASP agreed within 0.05 eV on a centre and 1 point on a share nine times in ten, but another choice of orbitals often changes a share by 10 to 60% of itself, and typically moves a centre by 0.1 eV, or by 0.3 for an early metal's d and 0.7 for a metal's p."}, "notes": ["Our DFT code projects the states on free atoms' orbitals, made orthogonal by Löwdin's method, and our own script averages over energy, so counts and shares are approximate.", "A shell's centre is the mean energy of the middle 80% of its filled states, over all its element's atoms, and its marks are the means around their 10% and 90% points. Its count includes its share of the bonds, so a formally empty shell has one too.", "Energies are from the Fermi level, and states are counted down to −12 eV, or −17 for Nb 4d. A shell may have gaps between its marks, so its centre is a mean and needn't be a level. Weight in a distant band can pull a mark far out, and the centre too.", "Densities of states are of both spins, and are converged to about 5%, except beside narrow peaks and in dips. Those at the Fermi level are averaged over about 0.1 eV, so beside a steep edge they take in its tail.", "The rest of the states lies in shells that aren't named, such as most elements' outer s, or in no orbital, as between the atoms. Most metals' empty p shells aren't projected on, so their neighbours' counts and shares take in part of that weight.", "These states are calculated without spin–orbit coupling, which would split Pt 5d."], "caution": "The crystal's structure or ground state is in some doubt; see the notes after the results.", "values": {"filled_shells": {"Nb 4d": {"electrons_per_atom": 4.3, "centre_eV": -3.11, "lower_mark_eV": -5.7, "upper_mark_eV": -0.8}, "Ni 3d": {"electrons_per_atom": 8.8, "centre_eV": -2.14, "lower_mark_eV": -4.2, "upper_mark_eV": -0.6}, "Pt 5d": {"electrons_per_atom": 9.0, "centre_eV": -3.66, "lower_mark_eV": -5.4, "upper_mark_eV": -0.9}}, "states_at_the_fermi_level_per_eV_per_atom": 0.51, "mean_states_per_eV_per_atom_in_ranges_from_the_fermi_level": {"−1.5 to 0 eV": 1.79, "−0.3 to 0 eV": 0.75, "0 to 0.3 eV": 0.51, "0 to 1.5 eV": 0.59}, "shares_at_the_fermi_level_percent": {"Ni 3d": 70, "Nb 4d": 14, "Pt 5d": 7, "the rest": 8}, "states_at_the_fermi_level_per_eV_per_atom_of_its_element": {"Nb 4d": 0.43, "Ni 3d": 0.54, "Pt 5d": 0.23}}, "structure": {"cell": {"a": 6.633}, "sites": [["Nb", "4a", 0, 0, 0], ["Ni", "16e", 0.6248, 0.6248, 0.6248], ["Pt", "4c", 0.25, 0.25, 0.25]], "relaxed_in": "r²SCAN", "starting_structure": "a calculated one from the Alexandria database"}, "ground_state": {"method": "r²SCAN", "program": "our DFT code", "energy_above_hull_meV_per_atom": 0, "magnetic_order": "ferromagnetic"}, "notes_on_the_results": {"notes": ["Within 1.5 eV of the Fermi level the density of states, per eV and atom and averaged over about 0.1 eV, is highest (2.84) at −0.85 eV. It stays above half of that from −1.88 to −0.38 eV, which reaches beyond those 1.5 eV. Within 1.5 eV of the Fermi level it is lowest (0.31) at +1.35 eV.", "The remaining notes are on the crystal's structure and ground state.", "DFT often gives a metal weak moments that the real one lacks, so this one's may not be real."]}, "run_times": {"this_property": ["Our DFT code, r²SCAN single point with density of states (6 atoms, 9×9×9 k-mesh, 17×17×17 k-mesh for the density of states, spin-polarised): 65 s on 4 vCPUs (AMD EPYC)."]}}